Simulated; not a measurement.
{"formula": "Pb3GeBr6Cl2", "space_group": "C2/m", "property": "orbital make-up of the electronic states", "method": {"name": "r²SCAN+rVV10, with Löwdin's projections of the states", "program": "our DFT code", "known_error": "In our tests on 61 crystals, our DFT code and VASP agreed within 0.05 eV on a centre and 1 point on a share nine times in ten, but another choice of orbitals often changes a share by 10 to 60% of itself, and typically moves a centre by 0.1 eV, or by 0.3 for an early metal's d and 0.7 for a metal's p."}, "notes": ["Our DFT code projects the states on free atoms' orbitals, made orthogonal by Löwdin's method, and our own script averages over energy, so counts and shares are approximate.", "A shell's centre is the mean energy of the middle 80% of its filled states, over all its element's atoms, and its marks are the means around their 10% and 90% points. Its count includes its share of the bonds, so a formally empty shell has one too.", "Energies are from the valence-band top, and states are counted down to −17 eV. A shell may have gaps between its marks, so its centre is a mean and needn't be a level. Weight in a distant band can pull a mark far out, and the centre too.", "The shares of the highest filled and the lowest empty state are means over any states that are degenerate with them. Those within 0.3 eV can differ, since a flatter band nearby can outweigh that state.", "The rest of the states lies in shells that aren't named, such as most elements' outer s, or in no orbital, as between the atoms.", "These states are calculated without spin–orbit coupling, which would split Br 4p and Pb 6p.", "The remaining notes are on the crystal's structure and ground state.", "Without spin–orbit coupling, the gap in r²SCAN+rVV10 of a halide of Tl or Pb is typically about 10% too narrow.", "With spin–orbit coupling a gap in r²SCAN+rVV10 is usually too narrow, so it needn't be nearer the real one than the gap without."], "values": {"filled_shells": {"Pb 6s": {"electrons_per_atom": 2.0, "centre_eV": -6.74, "lower_mark_eV": -8.3, "upper_mark_eV": -1.0}, "Pb 6p": {"electrons_per_atom": 1.3, "centre_eV": null, "lower_mark_eV": null, "upper_mark_eV": -2.0}, "Ge 4s": {"electrons_per_atom": 2.0, "centre_eV": -6.09, "lower_mark_eV": -8.8, "upper_mark_eV": -0.3}, "Ge 4p": {"electrons_per_atom": 1.6, "centre_eV": null, "lower_mark_eV": null, "upper_mark_eV": -2.3}, "Br 4p": {"electrons_per_atom": 5.3, "centre_eV": -2.06, "lower_mark_eV": -3.9, "upper_mark_eV": -0.8}, "Cl 3p": {"electrons_per_atom": 5.5, "centre_eV": -2.52, "lower_mark_eV": -4.1, "upper_mark_eV": -1.4}}, "shares_within_0.3_eV_of_the_valence_band_top_percent": {"Br 4p": 69, "Ge 4s": 20, "Pb 6s": 5, "Cl 3p": 3, "Pb 6p": 1, "the rest": 1}, "shares_within_0.3_eV_of_the_conduction_band_bottom_percent": {"Pb 6p": 46, "Ge 4p": 36, "Br 4p": 5, "Cl 3p": 1, "the rest": 12}, "shares_of_the_highest_filled_state_percent": {"Br 4p": 68, "Ge 4s": 22, "Pb 6s": 5, "Cl 3p": 3, "Pb 6p": 1, "the rest": 1}, "shares_of_the_lowest_empty_state_percent": {"Pb 6p": 49, "Ge 4p": 37, "Br 4p": 2, "the rest": 12}}, "structure": {"cell": {"a": 14.52, "b": 8.512, "c": 6.453, "beta": 92.6}, "sites": [["Pb", "2a", 0, 0, 0], ["Pb", "4f", 0.25, 0.25, 0.5], ["Ge", "2d", 0, 0.5, 0.5], ["Br", "4i", 0.3481, 0, 0.7582], ["Br", "8j", 0.0809, 0.2638, 0.7528], ["Cl", "4i", 0.1714, 0, 0.2441]], "relaxed_in": "r²SCAN+rVV10", "starting_structure": "a calculated one from the Alexandria database"}, "ground_state": {"method": "r²SCAN+rVV10", "program": "our DFT code", "energy_above_hull_meV_per_atom": 68, "magnetic_order": "none"}, "notes_on_the_results": {"notes": ["Part of Pb 6p lies far down, among the s bands, which pull its lower mark down to −14.6 eV, and can pull its centre too, which comes out at −4.46 eV, so neither is given as a value.", "Part of Ge 4p lies far down, among the s bands, which pull its lower mark down to −13.7 eV, and can pull its centre too, which comes out at −4.22 eV, so neither is given as a value."]}, "run_times": {"this_property": ["Our DFT code, r²SCAN+rVV10 single point with density of states (12 atoms, 4×4×4 k-mesh, 576-point k-mesh for the density of states): 59 s on 16 vCPUs (Intel Xeon)."]}}